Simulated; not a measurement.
{"formula": "KTaO3", "space_group": "Pm-3m", "property": "the optical frequencies, with the atoms that move in each", "method": {"name": "lattice dynamics at Γ, starting from the crystal as relaxed in HSE06", "program": "our DFT code", "run_in": "HSE06", "as_run": ["Our DFT code calculated the vibrations at Γ by perturbation theory in HSE06, for the relaxed crystal."], "in_general": "The harmonic frequencies at the zone centre of the primitive cell are calculated in the ground state's own method and magnetic order, for a metal or an insulator. They leave out the longitudinal shift, anharmonicity and the rest of the zone, so they can't show that a crystal is stable. Against 15 or more crystals' measurements, r²SCAN's and HSE06's highest frequency was typically 2 or 3% off, more if soft. Our DFT code gives the force constants, or VASP the forces on displaced atoms, from which our own scripts take them. The scripts impose the crystal's symmetry and the acoustic sum rule, and find the modes."}, "notes": ["Our DFT code calculated the vibrations at Γ by perturbation theory in HSE06, for the relaxed crystal."], "caution": "Some of these results are doubtful; see the notes after them.", "structure": {"cell": {"a": 3.986}, "sites": [["K", "1a", 0, 0, 0], ["Ta", "1b", 0.5, 0.5, 0.5], ["O", "3c", 0, 0.5, 0.5]], "relaxed_in": "HSE06", "starting_structure": "a measured one from the Crystallography Open Database"}, "values": {"lowest_optical_vibration_at_Γ_in_cm⁻¹": -66, "highest_vibration_at_Γ_without_the_longitudinal_shift_in_cm⁻¹": 528}, "notes_on_the_results": {"notes": ["Optical vibrations at Γ in cm⁻¹, each with the element that has the largest share of its kinetic energy: 66i (×3, 71% O), 189 (×3, 83% K), 276 (×3, 100% O), 528 (×3, 100% O). In a polar crystal these are the transverse frequencies.", "An imaginary frequency means that in HSE06 the crystal would distort along that vibration. Moving the atoms along the vibration at 66i cm⁻¹ would lower the space group to P4mm, R3m or Amm2, or further, depending on how its components are combined.", "With an imaginary vibration, no element's frequency in step with its copies is given, nor the root mean square of all."], "on_the_method": {"caveats": ["An imaginary frequency means that in HSE06 the crystal would distort along that vibration."]}}, "run_times": {"this_calculation": ["Our DFT code, HSE06 DFPT Γ-point phonons with their ground state (5 atoms, 128 k-points): 65 s on 16 vCPUs (Intel Xeon)."]}}